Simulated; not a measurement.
{"formula": "LiSrSb", "space_group": "Pnma", "property": "spin–orbit splittings at the band edges", "method": {"name": "r²SCAN with spin–orbit coupling", "program": "dft", "known_error": "In our tests on 11 semiconductors with no atom heavier than tellurium, r²SCAN's split-off energies were typically 5% under the measured ones (in Carrier and Wei, arXiv:cond-mat/0403409), while its gaps are usually too narrow, and its spin splittings have had only one test against measurement (Sakano et al., arXiv:1205.3005)."}, "notes": ["The bands, and so the gap, were made self-consistent with spin–orbit coupling, with no atom moved.", "The crystal has an inversion, which with time reversal keeps every level twofold, so no band's spins are split.", "The remaining notes are on the crystal's structure and ground state.", "Without spin–orbit coupling, a narrow gap in r²SCAN+rVV10 of a compound of Sb, Te, Hg or Tl can be too wide as well as too narrow.", "With spin–orbit coupling a gap in r²SCAN+rVV10 is usually too narrow, so it needn't be nearer the real one than the gap without."], "structure": {"cell": {"a": 8.026, "b": 4.814, "c": 8.43}, "sites": [["Li", "4c", 0.1588, 0.25, 0.0757], ["Sr", "4c", 0.0033, 0.25, 0.7079], ["Sb", "4c", 0.2767, 0.25, 0.4067]], "relaxed_in": "r²SCAN+rVV10", "starting_structure": "a measured one from the Crystallography Open Database"}, "values": {"r²SCAN_gap_without_the_coupling_eV": 1.02, "r²SCAN_gap_with_the_coupling_eV": 0.87, "valence_top_at": "Γ", "conduction_bottom_at": "Γ", "valence_split_off_energy_eV": 0.62, "valence_spin_splitting_meV": 0, "valence_spin_splitting_coefficient_α_eV_Å": 0, "conduction_spin_splitting_meV": 0, "conduction_spin_splitting_coefficient_α_eV_Å": 0}, "ground_state": {"method": "r²SCAN+rVV10", "program": "dft", "energy_above_hull_meV_per_atom": 0, "magnetic_order": "none"}, "notes_on_the_results": {"notes": ["Without the coupling, the valence edge at Γ has three levels within 180 meV. With it, the second pair of levels there lies 114 meV lower than the first, and the third 690 meV lower. That fits one threefold level which the crystal field has split, with a split-off energy of 620 meV, though the levels' orbitals weren't examined.", "Without the coupling, the conduction edge isn't a threefold level that lies clear of the other bands, so it gets no split-off energy."]}, "run_times": {"this_property": ["r²SCAN single point, 2 runs (12 atoms): 10 s (45 k-points) and 19 s (128 k-points) on 4 vCPUs (AMD EPYC).", "r²SCAN single point with band energies (12 atoms, 45 k-points, bands at 55 k-points): 7 s on 16 vCPUs (AMD EPYC).", "r²SCAN single point with band energies (12 atoms, 45 k-points, bands at 4 k-points): 9 s on 4 vCPUs (AMD EPYC).", "r²SCAN+SOC single point with band energies (12 atoms, 45 k-points, with a search for the band edges over many further k-points): 17 s on 16 vCPUs (AMD EPYC).", "Together these used 8.9 vCPU-minutes."]}}